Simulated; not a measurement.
{"formula": "Sb3Se4", "space_group": "C2/m", "property": "orbital make-up of the electronic states", "method": {"name": "r²SCAN+rVV10, with Löwdin's projections of the states", "program": "our DFT code", "known_error": "In our tests on 61 crystals, our DFT code and VASP agreed within 0.05 eV on a centre and 1 point on a share nine times in ten, but another choice of orbitals often changes a share by 10 to 60% of itself, and typically moves a centre by 0.1 eV, or by 0.3 for an early metal's d and 0.7 for a metal's p."}, "notes": ["Our DFT code projects the states on free atoms' orbitals, made orthogonal by Löwdin's method, and our own script averages over energy, so counts and shares are approximate.", "A shell's centre is the mean energy of the middle 80% of its filled states, over all its element's atoms, and its marks are the means around their 10% and 90% points. Its count includes its share of the bonds, so a formally empty shell has one too.", "Energies are from the Fermi level, and states are counted down to −17 eV. A shell may have gaps between its marks, so its centre is a mean and needn't be a level. Weight in a distant band can pull a mark far out, and the centre too.", "Densities of states are of both spins, and are converged to about 5%, except beside narrow peaks and in dips. Those at the Fermi level are averaged over about 0.1 eV, so beside a steep edge they take in its tail.", "The rest of the states lies in shells that aren't named, such as most elements' outer s, or in no orbital, as between the atoms.", "These states are calculated without spin–orbit coupling, which would split Sb 5p and Se 4p."], "structure": {"cell": {"a": 7.668, "b": 3.958, "c": 12.992, "beta": 101.18}, "sites": [["Sb", "2a", 0, 0, 0], ["Sb", "4i", 0.4705, 0, 0.2779], ["Se", "4i", 0.1463, 0, 0.3917], ["Se", "4i", 0.2938, 0, 0.8706]], "relaxed_in": "r²SCAN+rVV10", "starting_structure": "a calculated one from the Alexandria database"}, "values": {"filled_shells": {"Sb 5s": {"electrons_per_atom": 1.9, "centre_eV": -9.26, "lower_mark_eV": -13.0, "upper_mark_eV": -2.4}, "Sb 5p": {"electrons_per_atom": 2.6, "centre_eV": null, "lower_mark_eV": null, "upper_mark_eV": -1.4}, "Se 4p": {"electrons_per_atom": 4.4, "centre_eV": -3.75, "lower_mark_eV": -7.2, "upper_mark_eV": -1.7}}, "states_at_the_fermi_level_per_eV_per_atom": 0.19, "mean_states_per_eV_per_atom_in_ranges_from_the_fermi_level": {"−1.5 to 0 eV": 0.22, "−0.3 to 0 eV": 0.2, "0 to 0.3 eV": 0.22, "0 to 1.5 eV": 0.55}, "shares_at_the_fermi_level_percent": {"Sb 5p": 65, "Se 4p": 23, "Sb 5s": 2, "the rest": 10}, "states_at_the_fermi_level_per_eV_per_atom_of_its_element": {"Sb 5s": 0.007, "Sb 5p": 0.29, "Se 4p": 0.079}}, "ground_state": {"method": "r²SCAN+rVV10", "program": "our DFT code", "energy_above_hull_meV_per_atom": 95, "magnetic_order": "none"}, "notes_on_the_results": {"notes": ["Part of Sb 5p lies far down, among the s bands, which pull its lower mark down to −11.1 eV, and can pull its centre too, which comes out at −4.58 eV, so neither is given as a value.", "Within 1.5 eV of the Fermi level the density of states, per eV and atom and averaged over about 0.1 eV, is highest (0.79) at +1.25 eV. Within 1.5 eV of the Fermi level it is lowest (0.099) at −0.65 eV."]}, "run_times": {"this_property": ["Our DFT code, r²SCAN+rVV10 single point with density of states (7 atoms, 10×10×10 k-mesh, 19×19×19 k-mesh for the density of states): 92 s on 16 vCPUs (AMD EPYC)."]}}